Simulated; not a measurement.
{"formula": "TmVO4", "space_group": "I4_1/amd", "property": "Seebeck coefficient against doping and temperature", "of": {"carriers": "holes"}, "method": {"name": "Boltzmann equation at a constant relaxation time, on HSE06's bands without spin–orbit coupling, as our own script fitted them to its levels and r²SCAN's", "program": "Our DFT code and BoltzTraP2 26.3.1", "known_error": "In our only tests with gaps over 1 eV in r²SCAN, on three oxides and TiCoSb, whose gaps reach 2.2 eV, it fell short of all 14 measured coefficients, typically by a third. Those tests were with spin–orbit coupling."}, "notes": ["BoltzTraP2 interpolated the bands from 112 k-points that symmetry leaves distinct, and misses further points near the edges by about 1 meV.", "Each mass is that of one parabolic band with as many holes and the same conductivity or Seebeck coefficient.", "The values without an axis are for grains of all orientations side by side.", "While one sign of carrier conducts, the coefficient depends on how the relaxation time changes with energy, and not on its length. The second set of values has scattering in proportion to the density of states, which in doped crystals missed measurements by more, nearly always falling short, and sometimes had the wrong sign.", "Doping only moves the Fermi level in the static crystal's bands, which is crude at 10²¹ per cm³. Phonon drag and polarons are left out, and whether the crystal can be so doped or so heated isn't calculated.", "The remaining notes are on the crystal's structure and ground state.", "Tm is calculated as trivalent, with its 4f electrons held in the core, so their moment and levels are left out. Its PAW file is pslibrary's, regenerated with an added f projector that was set by agreement with VASP.", "Tm's empty 4f level may really lie below the conduction band, and narrow the gap.", "The gap in r²SCAN is usually too narrow, unless a real 4f level lies inside it."], "caution": "Some of these results are doubtful; see the notes after them.", "structure": {"origin_choice": 2, "cell": {"a": 7.026, "c": 6.214}, "sites": [["Tm", "4a", 0, 0.75, 0.125], ["V", "4b", 0, 0.25, 0.375], ["O", "16h", 0, 0.0639, 0.199]], "relaxed_in": "r²SCAN", "starting_structure": "a calculated one from the Materials Project"}, "values": {"net_doping_per_cm3": [1e+18, 1e+19, 1e+20, 1e+21], "seebeck_coefficient_microvolt_per_K": {"300 K": [705, 507, 310, 132], "600 K": [808, 610, 412, 225], "900 K": [865, 667, 469, 275]}, "seebeck_coefficient_with_scattering_by_density_of_states_microvolt_per_K": {"300 K": [662, 464, 269, 90], "600 K": [745, 547, 350, 163], "900 K": [804, 606, 408, 218]}, "seebeck_coefficient_by_axis_microvolt_per_K": {"a": {"300 K": [696, 498, 301, 124], "600 K": [798, 600, 402, 217], "900 K": [859, 660, 463, 270]}, "c": {"300 K": [742, 543, 346, 159], "600 K": [836, 638, 440, 246], "900 K": [881, 683, 485, 288]}}, "conductivity_over_relaxation_time_1e18_per_ohm_m_s": {"300 K": [0.0074, 0.074, 0.74, 7.4], "600 K": [0.0074, 0.074, 0.74, 7.3], "900 K": [0.0072, 0.072, 0.72, 7.2]}, "conductivity_over_relaxation_time_by_axis_1e18_per_ohm_m_s": {"a": {"300 K": [0.0089, 0.089, 0.89, 8.4], "600 K": [0.0082, 0.082, 0.82, 7.9], "900 K": [0.0078, 0.078, 0.77, 7.6]}, "c": {"300 K": [0.0043, 0.044, 0.45, 5.5], "600 K": [0.0057, 0.057, 0.58, 6.2], "900 K": [0.0062, 0.062, 0.63, 6.4]}}, "fermi_level_below_the_valence_band_top_eV": {"300 K": [-0.15, -0.09, -0.03, 0.06], "600 K": [-0.35, -0.23, -0.11, 0.02], "900 K": [-0.58, -0.4, -0.22, -0.03]}, "conductivity_mass_in_electron_masses": {"300 K": [3.8, 3.8, 3.8, 3.8], "600 K": [3.8, 3.8, 3.8, 3.8], "900 K": [3.9, 3.9, 3.9, 3.9]}, "seebeck_mass_in_electron_masses": {"300 K": [5.1, 5.1, 5.1, 5.1], "600 K": [5.7, 5.7, 5.7, 6.0], "900 K": [5.9, 5.9, 5.9, 6.0]}, "highest_power_factor_over_relaxation_time_1e10_W_per_m_K2_s": {"300 K": 13, "600 K": 37, "900 K": 55}, "doping_at_that_power_factor_per_cm3": {"300 K": 1e+21, "600 K": 1e+21, "900 K": 1e+21}, "seebeck_coefficient_at_that_power_factor_microvolt_per_K": {"300 K": 132, "600 K": 225, "900 K": 275}, "gap_of_these_bands_eV": 4.47}, "ground_state": {"method": "r²SCAN", "program": "our DFT code", "energy_above_hull_meV_per_atom": 0, "magnetic_order_without_4f_moments": "none"}, "notes_on_the_results": {"notes": ["The bands are r²SCAN's, corrected by a fit to HSE06's own levels at 57 k-points. Near the edges the fit misses a point that is left out of it by about 1 meV, on average.", "The bands have a gap of 4.47 eV, against a gap of 3.32 eV in r²SCAN. The 4f electrons of Tm are held in the core. That leaves out their moments, which would scatter the carriers, and their levels, which may lie in the gap and trap them.", "Within 0.3 eV of their top, the valence bands have maxima at Γ (one valley), at the zone-boundary point k = (0.5, 0, 0.5) (4 valleys, 0.17 eV lower) and at a point near k = (0, 0, 0.4) (2 valleys, 0.18 eV lower). Here k is in the reciprocal axes of the conventional cell. Valleys with a barrier of under 15 meV between them count as one.", "These bands leave out spin–orbit coupling, which our DFT code can't give with the PAW files that we made to hold 4f in the core. It would change the coefficient wherever it splits or moves a band's edge. In VASP's r²SCAN, the bands have a gap of 3.31 eV with it, and a gap of 3.31 eV without.", "The highest power factor is sought among the dopings of 10¹⁷ to 10²¹ per cm³ that give the coefficient the carriers' own sign, and leave the Fermi level within 0.5 eV of the gap. At 300, 600 and 900 K it is still rising at one of those limits."]}, "run_times": {"this_property": ["Our DFT code, r²SCAN single point with band energies, 3 runs (12 atoms, 4×4×4 k-mesh): from 7 s (bands at 9 k-points) to 14 s (bands at 104 k-points) on 4 vCPUs (AMD EPYC), summing to 30 s.", "Gaussian-process model of a hybrid's correction to the bands, 3 runs: 1 s each on 4 vCPUs, summing to 3 s.", "Our DFT code, HSE06 single point with band energies, 2 runs (12 atoms, 32 k-points, light settings): 2.2 min (bands at 28 k-points) and 2.2 min (bands at 20 k-points) on 16 vCPUs (AMD EPYC).", "BoltzTraP2, band interpolation and Boltzmann transport (12 atoms, 12 bands, 112 irreducible k-points): 5 s on 4 vCPUs (Intel Xeon).", "BoltzTraP2, band interpolation and search for valleys (12 atoms, 12 bands, 112 irreducible k-points): 2 s on 4 vCPUs (Intel Xeon).", "Together these used 73 vCPU-minutes."]}}